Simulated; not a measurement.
{"formula": "MnAs3O9", "space_group": "C222_1", "property": "refractive index and optical absorption", "method": {"name": "r²SCAN+U by independent particles, moved to HSE06's gap, without excitons, local fields, phonons or spin–orbit coupling", "program": "dft", "known_error": "We have no test on magnets, and in our tests on 54 other crystals with direct gaps over 1.2 eV, it missed the refractive index measured below the gap by 3% on average."}, "notes": ["The onsets share the error of HSE06's gap. In our tests on 44 magnetic insulators of 3d metals, HSE06 missed the measured gap, mostly an edge of absorption, by 0.7 eV on average, and was usually too wide.", "The remaining notes are on the crystal's structure and ground state.", "In our tests on oxides, the gap in r²SCAN with a U missed measured ones by 0.5 eV on average, and was about as often too wide as too narrow.", "r²SCAN+U can choose the wrong magnetic order, or give one to a crystal that really has none."], "caution": "Some of these results are doubtful; see the notes after them.", "structure": {"cell": {"a": 9.112, "b": 9.734, "c": 7.299}, "sites": [["Mn", "4a", 0.1833, 0, 0], ["As", "4a", 0.7452, 0, 0], ["As", "8c", 0.0162, 0.2967, 0.4642], ["O", "4b", 0, 0.3713, 0.25], ["O", "8c", 0.0205, 0.1306, 0.046], ["O", "8c", 0.1173, 0.3768, 0.9125], ["O", "8c", 0.1807, 0.3468, 0.5376], ["O", "8c", 0.1894, 0.0523, 0.6974]], "relaxed_in": "r²SCAN+U (U = 1.7 eV on Mn)", "starting_structure": "a calculated one from the Alexandria database"}, "values": {"refractive_index_at_long_wavelengths": 1.93, "electronic_permittivity": 3.73, "refractive_index_at_589_nm": 2.05, "refractive_index_at_589_nm_by_polarisation": {"along a": 2.11, "along b": 2.14, "along c": 1.88}, "birefringence_at_long_wavelengths": 0.145, "birefringence_at_589_nm": 0.259, "abbe_number": null, "onset_of_direct_absorption_at_1_per_μm_eV": 2.3, "onset_above_band_gap_eV": 0.21, "onset_of_direct_absorption_at_10_per_μm_eV": 3.74, "direct_absorption_at_589_nm_per_μm": 0, "efficiency_of_an_ideal_solar_cell_0.5_μm_thick_by_direct_absorption_percent": 14.7}, "ground_state": {"method": "r²SCAN+U", "program": "dft", "energy_above_hull_meV_per_atom": 121, "magnetic_order": "antiferromagnetic"}, "notes_on_the_results": {"notes": ["Every transition is moved up by 1.43 eV, which makes the least direct gap 2.23 eV, as in HSE06. The band gap in HSE06 is 2.10 eV, and without phonons nothing is absorbed between the two.", "The transition across r²SCAN+U's least direct gap is forbidden or nearly so: its Kane energy 2|p|²/m is under 0.01 eV. The first transition at that point whose mean Kane energy is 1 eV or more lies 2.74 eV higher.", "Some polarisation reaches 1 per μm at 2.26 eV, and at 2.69 eV all of them do, a spread of 0.43 eV. By axis, it is first reached at 2.31 eV along a, 2.26 eV along b and 2.69 eV along c.", "Up to 9 eV, the mean ε₂, smoothed by 0.1 eV, has peaks of 0.95 at 3.0 eV, 1.0 at 3.7 eV and 3.2 at 6.9 eV.", "The mean index rises by 0.1001 from 656 to 486 nm, for an Abbe number of 10.5, which doesn't count, since the crystal absorbs at or near those wavelengths.", "Sunlight (AM1.5G) offers 12.6 mA/cm² above the band gap of 2.10 eV, of which a film 500 nm thick on a mirror, with no reflection at its front, absorbs 9.0 by direct transitions. With only the radiative loss of a perfect absorber with that gap, a film's efficiency would be 14.7%. That is as uncertain as the absorption near the edge.", "The shift exceeds the gap that it corrects, so the strength of the absorption near the edge is uncertain. Where that absorption is strong, the index is uncertain too, even at long wavelengths. In a magnet one shift for all transitions is crude, and those within an ion's own shell, which colour many such crystals, are missing."]}, "run_times": {"this_property": ["HSE06 single point with band energies (52 atoms, 16 k-points, bands at 4 k-points, spin-polarised): 2.1 min on 32 vCPUs (AMD EPYC).", "r²SCAN+U single point with independent-particle optics (52 atoms, 64 k-points, 392 bands, k·p interpolation between the k-points, spin-polarised): 4.5 min on 16 vCPUs (AMD EPYC).", "r²SCAN+U single point with independent-particle optics (52 atoms, 64 k-points, 1 k-point for the optics, 85 empty bands, spin-polarised): 2.8 min on 16 vCPUs (AMD EPYC).", "Together these used 3.1 vCPU-hours."]}}